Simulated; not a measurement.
{"formula": "C5H7CdCl2NO2", "space_group": "P2_12_12_1", "property": "refractive index and optical absorption", "method": {"name": "r²SCAN+rVV10 by independent particles, moved to HSE06's gap, without excitons, local fields, phonons or spin–orbit coupling", "program": "dft", "known_error": "In our tests on 54 crystals with direct gaps over 1.2 eV, it missed the refractive index measured below the gap by 3% on average, while Abbe numbers were about a quarter too high, and absorption near the edge was often only half the measured."}, "notes": ["Local fields would lower the index and the absorption most for light polarised perpendicular to its chains.", "Coordinates of k are in the reciprocal axes of the conventional cell.", "The remaining notes are on the crystal's structure and ground state.", "The gap in r²SCAN+rVV10 is typically 20 to 30% too narrow, by our tests."], "values": {"refractive_index_at_long_wavelengths": 1.74, "electronic_permittivity": 3.01, "refractive_index_at_589_nm": 1.78, "refractive_index_at_589_nm_by_polarisation": {"along a": 1.6, "along b": 1.81, "along c": 1.9}, "birefringence_at_long_wavelengths": 0.263, "birefringence_at_589_nm": 0.298, "abbe_number": 25, "onset_of_direct_absorption_at_1_per_μm_eV": 4.64, "onset_above_band_gap_eV": 0.05, "onset_of_direct_absorption_at_10_per_μm_eV": 4.73, "direct_absorption_at_589_nm_per_μm": 0, "efficiency_of_an_ideal_solar_cell_0.5_μm_thick_by_direct_absorption_percent": 0.0}, "structure": {"cell": {"a": 6.221, "b": 7.365, "c": 19.024}, "sites": [["N", "4a", 0.131, 0.0876, 0.3653], ["H", "4a", 0.0012, 0.715, 0.4547], ["H", "4a", 0.0362, 0.5588, 0.2583], ["H", "4a", 0.0622, 0.8274, 0.3325], ["H", "4a", 0.0523, 0.9313, 0.5555], ["H", "4a", 0.1328, 0.3831, 0.2923], ["H", "4a", 0.1523, 0.2519, 0.5286], ["H", "4a", 0.2021, 0.3438, 0.4018], ["Cd", "4a", 0.006, 0.4241, 0.7501], ["C", "4a", 0.0462, 0.8552, 0.4462], ["C", "4a", 0.0769, 0.9137, 0.378], ["C", "4a", 0.0731, 0.9755, 0.5016], ["C", "4a", 0.1298, 0.1542, 0.4867], ["C", "4a", 0.158, 0.2083, 0.4181], ["O", "4a", 0.1493, 0.5157, 0.2904], ["O", "4a", 0.1618, 0.1416, 0.2992], ["Cl", "4a", 0.0685, 0.6771, 0.6561], ["Cl", "4a", 0.1598, 0.1721, 0.6692]], "relaxed_in": "r²SCAN+rVV10", "starting_structure": "a measured one from the Crystallography Open Database"}, "ground_state": {"method": "r²SCAN+rVV10", "program": "dft", "energy_above_hull_meV_per_atom": 251, "magnetic_order": "none"}, "notes_on_the_results": {"notes": ["Every transition is moved up by 0.87 eV, which makes the least direct gap 4.60 eV, as in HSE06. That is also its band gap, to within 0.02 eV.", "The transition across r²SCAN+rVV10's least direct gap, at a point near k = (0.33, 0, 0), is weak: its Kane energy 2|p|²/m is 0.04 eV, as a mean over polarisations (0.05 along a, 0.00 along b and 0.07 along c). That is summed over the 2 transitions within about 0.03 eV of the lowest. The first transition at that point whose mean Kane energy is 1 eV or more lies 0.27 eV higher.", "The polarisations' onsets lie close together: their spread, from where one reaches 1 per μm to where all do, is 0.05 eV.", "Up to 12 eV, the mean ε₂, smoothed by 0.1 eV, has 5 peaks, of which the lowest in energy and the most prominent are 3.9 at 4.9 eV, 2.6 at 5.4 eV, 2.5 at 5.9 eV and 3.1 at 8.8 eV.", "The onsets share the error of HSE06's gap. In our tests on crystals other than halides to which it gave 4 to 6 eV, HSE06 missed 14 measured band gaps by 0.4 eV on average, nearly always too narrow, and 28 edges of absorption by as much, either way."]}, "run_times": {"this_property": ["HSE06 single point with band energies (72 atoms, 9 k-points, bands at 8 k-points): 56 s on 32 vCPUs (AMD EPYC).", "r²SCAN+rVV10 single point with independent-particle optics (72 atoms, 24 k-points, 12-point k-mesh for the optics, 351 bands, k·p interpolation between the k-points): 75 s on 16 vCPUs (AMD EPYC).", "r²SCAN+rVV10 single point with independent-particle optics (72 atoms, 24 k-points, 1 k-point for the optics, 116 empty bands): 76 s on 16 vCPUs (AMD EPYC).", "Together these used 70 vCPU-minutes."]}}